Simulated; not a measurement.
{"formula": "ScCuGe", "space_group": "P-62m", "property": "electron–phonon coupling and superconductivity", "method": {"name": "Harmonic phonons and their coupling to the electrons by linear response in r²SCAN, without spin–orbit coupling, and then the isotropic Eliashberg equations, with an assumed μ* of 0.13, the conventional value (arXiv:cond-mat/9604124), which we take at the phonons' root mean square energy", "program": "dft", "known_error": "In our tests on 39 superconductors it gave 0.3 to 5.5 times the measured transition temperature, and typically 1.3 times, on 20 its λ was typically 1.5 times the value inferred from experiment, and a few metals that hardly superconduct, or don't, got transitions of up to 12 K."}, "notes": ["The mesh of phonons stands for a supercell 12 Å wide. The electrons' smearing of 0.4 eV, with which the phonons were calculated, can hide a weak charge-density wave. For the sums over the Fermi surface, the phonons and their coupling were interpolated onto a much denser mesh.", "A transition temperature of zero means that none was found down to 0.1 K."], "values": {"electron_phonon_coupling_lambda": 0.11, "lambda_by_the_element_that_moves": {"Sc": 0.04, "Cu": 0.03, "Ge": 0.04}, "three_lowest_branches_share_of_lambda_percent": 17, "most_strongly_coupled_share_of_the_zone_that_gives_half_of_lambda_percent": 11, "superconducting_temperature_K": 0.0, "superconducting_temperature_at_other_mu_star_K": {"0.10": 0, "0.16": 0}, "superconducting_temperature_anisotropic_K": 0.0, "sommerfeld_coefficient_with_phonon_enhancement_mJ_per_K2_per_mol_of_formula_units": 1.2, "states_of_both_spins_at_fermi_level_per_eV_per_atom": 0.15, "plasma_energy_eV": 1.9, "root_mean_square_fermi_speed_1e6_m_per_s": 0.38, "coupling_weighted_logarithmic_mean_phonon_energy_meV": 20, "coupling_weighted_root_mean_square_phonon_energy_meV": 24, "lambda_times_mean_square_phonon_energy_meV2": 61, "phonon_energy_below_which_half_of_lambda_lies_meV": 22, "highest_phonon_energy_meV": 37}, "structure": {"cell": {"a": 6.498, "c": 3.962}, "sites": [["Sc", "3f", 0.4279, 0, 0], ["Cu", "3g", 0.7573, 0, 0.5], ["Ge", "1a", 0, 0, 0], ["Ge", "2d", "1/3", "2/3", 0.5]], "relaxed_in": "r²SCAN", "starting_structure": "a calculated one from the Materials Project"}, "ground_state": {"method": "r²SCAN", "program": "dft", "energy_above_hull_meV_per_atom": 0, "magnetic_order": "none"}, "notes_on_the_results": {"notes": ["With an eighth of the points on the mesh for the Fermi surface, λ comes out 2% higher. The full mesh's density of states is within 3% of the converged one. The phonons' own mesh wasn't refined. At q = (0, 0, 0.5) and q = (0.5, 0, 0.5) in the reciprocal axes of the cell that is given, where a distortion would double the primitive cell, the phonons are merely interpolated, so an instability there could be missed."]}, "run_times": {"this_property": ["r²SCAN single point, 2 runs (9 atoms): 8 s (96 k-points) and 31 s (832 k-points) on 4 vCPUs (Intel Xeon).", "r²SCAN relaxation (9 atoms, 360 k-points, 2 steps): 19 s on 4 vCPUs (Intel Xeon).", "r²SCAN DFPT electron–phonon coupling with its ground state, Boltzmann resistivity and Eliashberg equations (9 atoms, 324 k-points, 12-point q-mesh, 6,144-point fine k- and q-mesh): 13 min on 60 vCPUs (Intel Xeon).", "Together these used 13 vCPU-hours."]}}